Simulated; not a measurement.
{"formula": "FeCuZn2", "space_group": "R-3m", "property": "plasma frequency and Fermi velocity", "method": {"name": "r²SCAN", "program": "The DFT code and BoltzTraP2 26.3.1", "known_error": "In our tests on 28 metals, its plasma frequencies missed the measured ones by 13% in the median and were mostly too high, most of all in the magnets Fe and FeSn, at 1.7 and 2.6 times the measured."}, "notes": ["BoltzTraP2 interpolated the bands from 564 irreducible k-points. The sums over the Fermi surface are at 300 K, without spin–orbit coupling. The plasma frequency is Drude's, unscreened. All electrons are taken to have one mean free path λ, which isn't calculated. Correlations that make electrons heavier are left out.", "These are the figures of the magnetic order that is given, and can change much with that order.", "The remaining notes are on the crystal's structure and ground state.", "r²SCAN puts the magnetic metals Cr, Fe and Co too low in energy beside many of their compounds, so one that has been made can seem unstable, most of all where that element is among its competing phases.", "r²SCAN can give a metal moments that are too large, or that the real one lacks, and can choose the wrong order."], "values": {"plasma_frequency_eV": 4.62, "rms_fermi_velocity_1e5_m_per_s": 5.04, "resistivity_times_mean_free_path_1e-16_ohm_m2": 12.9, "lowest_plasma_frequency_eV": 3.16, "highest_plasma_frequency_eV": 5.19, "resistivity_times_mean_free_path_along_best_axis_1e-16_ohm_m2": 10.2, "resistivity_times_mean_free_path_along_worst_axis_1e-16_ohm_m2": 26.9}, "structure": {"cell": {"a": 2.625, "c": 25.414}, "sites": [["Fe", "3a", 0, 0, 0], ["Cu", "3b", 0, 0, 0.5], ["Zn", "6c", 0, 0, 0.2493]], "relaxed_in": "r²SCAN", "starting_structure": "a calculated one from the Alexandria database"}, "ground_state": {"method": "r²SCAN", "program": "dft", "energy_above_hull_meV_per_atom": 83, "magnetic_order": "antiferromagnetic"}, "notes_on_the_results": {"notes": ["The plasma frequency is 5.19 eV in the ab plane and 3.16 along c, with a root mean square of 4.62. On their own k-mesh, these sums have 0.41 states per eV and atom at the Fermi level.", "The resistivity times λ is 10.2 × 10⁻¹⁶ Ω m² in the ab plane and 26.9 along c, with a harmonic mean of 12.9."]}, "run_times": {"this_property": ["r²SCAN single point with band energies, 5 runs (8 atoms, 2,700 k-points, spin-polarised): from 14 s (bands at 80 k-points) to 70 s (bands at 320 k-points) on 16 vCPUs, summing to 3.5 min.", "BoltzTraP2, band interpolation and Boltzmann transport, 3 runs (8 atoms, 14 bands): from 11 s (80 irreducible k-points) to 18 s (564 irreducible k-points) on 4 vCPUs (AMD EPYC), summing to 43 s.", "Together these used 60 vCPU-minutes."]}}